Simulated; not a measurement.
{"formula": "CaO", "space_group": "Fm-3m", "property": "the optical frequencies, with the atoms that move in each", "method": {"name": "lattice dynamics at Γ, starting from the crystal as relaxed in LAK", "program": "VASP 6.6.1", "run_in": "LAK", "as_run": ["VASP calculated the vibrations at Γ from displacements in LAK, for the relaxed crystal."], "in_general": "The harmonic frequencies at the zone centre of the primitive cell are calculated in the ground state's own method and magnetic order, for a metal or an insulator. They leave out the longitudinal shift, anharmonicity and the rest of the zone, so they can't show that a crystal is stable. Against 15 or more crystals' measurements, r²SCAN's and HSE06's highest frequency was typically 2 or 3% off, more if soft. Our DFT code gives the force constants, or VASP the forces on displaced atoms, from which our own scripts take them. The scripts impose the crystal's symmetry and the acoustic sum rule, and find the modes."}, "notes": ["VASP calculated the vibrations at Γ from displacements in LAK, for the relaxed crystal."], "values": {"lowest_optical_vibration_at_Γ_in_cm⁻¹": 284, "highest_vibration_at_Γ_without_the_longitudinal_shift_in_cm⁻¹": 284}, "structure": {"cell": {"a": 4.819}, "sites": [["Ca", "4a", 0, 0, 0], ["O", "4b", 0.5, 0.5, 0.5]], "relaxed_in": "LAK", "starting_structure": "a measured one from the Crystallography Open Database"}, "notes_on_the_results": {"notes": ["Optical vibrations at Γ in cm⁻¹: 284 (×3). Its kinetic energy is 71% O and 29% Ca. In a polar crystal these are the transverse frequencies.", "Each element's frequency in cm⁻¹, if one of its atoms moved in every primitive cell, all in step, with the other atoms held, as a root mean square over sites and directions: Ca 151 and O 240. That leaves out the forces between an atom and its own copies, the nearest 3.4 Å away, so an atom that moved alone could be far faster. The root mean square of all the frequencies at Γ, with the three acoustic ones as zero, is 201 cm⁻¹."]}, "run_times": {"this_calculation": ["VASP, LAK forces in one displaced cell for Γ phonons, 2 runs (2 atoms, 7×7×7 k-mesh): 17 to 47 s each on 16 vCPUs."]}}